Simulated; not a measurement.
{"formula": "Ga2S3", "space_group": "Cc", "property": "relaxed structure and ground state", "method": {"name": "r²SCAN+D3", "program": "dft", "in_general": "The crystal is relaxed with density functional theory in a plane-wave PAW code, using r²SCAN+D3, with spin. That is r²SCAN, a meta-GGA functional, with the D3(BJ) correction for dispersion forces. DFT starts from a learned potential's guess (PET-MAD or PET-OMat) where that lies near the starting structure, and from the starting structure too where the guess goes far. A few collinear magnetic orders are tried wherever a moment survives, and the relaxation keeps the starting symmetry unless such an order lowers it. All this is at 0 K, for perfectly ordered crystals, without zero-point energy, spin–orbit coupling or a Hubbard U. D3 adds an attraction between pairs of atoms, whose strength goes by their elements and their numbers of neighbours. It is used with Becke–Johnson damping and without its three-body term. D4 has one, but its pair terms differ too, since they depend on charges and have other fitted numbers. In the binding between layers, chains or molecules, that difference outweighed the triples in about half of 38 crystals that we compared. For some elements the pairs' strength can change abruptly with the number of neighbours, which put steps of up to 75 meV per atom in the energies of their measured crystals as we scaled the cells. Such steps turned up with Cr, Mn, Fe, Co, Ni, Ge, Mo, Tc, Ru, Pd, In, Sn, W, Re, Tl and Pb, though seldom with some of them."}, "values": {"volume_Å3_per_atom": 21.41, "density_g_per_cm3": 3.65, "formation_energy_eV_per_atom": -0.821, "band_gap_eV": 2.38, "least_direct_gap_eV": 2.38, "magnetic_order": "none"}, "structure": {"cell": {"a": 11.129, "b": 6.398, "c": 7.022, "beta": 121.06}, "sites": [["Ga", "4a", 0, 0.0675, 0], ["Ga", "4a", 0.1588, 0.4026, 0.4908], ["S", "4a", 0.0273, 0.4156, 0.1075], ["S", "4a", 0.2047, 0.0864, 0.6333], ["S", "4a", 0.3627, 0.4081, 0.1158]], "relaxed_in": "r²SCAN+D3", "starting_structure": "a measured one from the Crystallography Open Database", "before_relaxation": {"space_group": "Cc", "cell": {"a": 11.107, "b": 6.395, "c": 7.021, "beta": 121.17}, "sites": [["Ga", "4a", 0, 0.0679, 0], ["Ga", "4a", 0.1581, 0.4023, 0.4905], ["S", "4a", 0.0262, 0.416, 0.1072], ["S", "4a", 0.2053, 0.0861, 0.6318], ["S", "4a", 0.3625, 0.4075, 0.1157]]}}, "measured": ["Measured at 294 K: a = 11.107 Å, b = 6.395 Å, c = 7.021 Å and β = 121.17° (Zeitschrift für Kristallographie - New Crystal Structures 216, 327, 2001; COD 8101056). The relaxed volume is 0.4% larger. In the measured cell, the relaxed fractional coordinates put every atom within 0.02 Å of its measured place."], "notes_on_the_results": {"notes": ["Relaxed Ga₂S₃: space group Cc, 10 atoms in the primitive cell, 21.41 Å³ per atom, 3.65 g/cm³", "Neighbours: Ga1 has 4 S (1 at 2.20, 1 at 2.31 and 2 at 2.32 Å) [GaS₄ tetrahedron, angles 102 to 116°]. Ga2 has 4 S (1 at 2.20, 2 at 2.31 and 1 at 2.32 Å) [GaS₄ tetrahedron, angles 105 to 115°]. S1 has 3 Ga (1 at 2.31 and 2 at 2.32 Å). S2 has 2 Ga at 2.20 Å (106° apart). S3 has 3 Ga (2 at 2.31 and 1 at 2.32 Å). The shortest Ga–Ga distance is 3.51 Å.", "Formation energy: −0.821 eV per atom, from α-Ga (space group Cmce) and orthorhombic S₈ (space group Fddd).", "Magnetism: no moments survive from a start with parallel spins.", "Band gap (r²SCAN+D3): 2.38 eV, direct, at Γ."]}, "run_times": {"this_calculation": ["r²SCAN+D3 single point, 2 runs (10 atoms): 29 s (48 k-points, spin-polarised) and 42 s (200 k-points) on 4 vCPUs (Intel Xeon).", "r²SCAN+D3 relaxation (10 atoms, 48 k-points, 6 steps): 29 s on 4 vCPUs (Intel Xeon).", "r²SCAN+D3 single point with band energies (10 atoms, 48 k-points, bands at 108 k-points): 8 s on 16 vCPUs (AMD EPYC).", "r²SCAN+D3 single point with band energies (10 atoms, 48 k-points, bands at 5 k-points): 14 s on 4 vCPUs (Intel Xeon).", "s-dftd3, D3 dispersion energies at several volumes (10 atoms): 1 s on 4 vCPUs (AMD EPYC).", "Together these used 9.8 vCPU-minutes."]}}